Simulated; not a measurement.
{"material": "amorphous Ni₅₅P₂₃Ta₁₇W₅", "nominal_atomic_percent": {"Ni": 55.0, "P": 23.0, "Ta": 17.0, "W": 5.0}, "how_its_cells_were_made": "The learned potential PET-MAD-S 1.6 cooled 6 melts of about 100 atoms (starting temperature 2000 to 2200 K) at 22 to 24 K/ps, with its pressure corrected to DFT's, to 45% of their starting temperature, and then to 300 K in a few ps. VASP, in r²SCAN at one k-point, without spin, then relaxed each glass's atoms and volume at 0 K. So fast a quench leaves more disorder than a real glass has, and the composition may really crystallise or unmix.", "cell": "Number 5 of 6. One cell's values scatter about the glass's.", "atoms_in_the_cell": {"Ni": 55, "P": 23, "Ta": 17, "W": 5}, "structure": {"method": "A learned potential's quench, relaxed in r²SCAN by VASP.", "cubic_cell_side_angstrom": 10.757, "positions_angstrom": {"Ni": [[10.09, 7.57, 2.3], [2.99, 4.83, 9.73], [0.68, 0.41, 1.0], [5.31, 3.74, 9.12], [7.48, 8.99, 0.23], [6.01, 10.05, 7.95], [3.82, 10.7, 9.0], [5.47, 7.16, 4.18], [0.3, 3.37, 6.8], [5.26, 8.26, 0.98], [6.0, 7.78, 9.36], [8.71, 9.52, 2.37], [9.62, 6.22, 9.46], [1.95, 4.56, 3.77], [4.55, 1.47, 3.0], [9.49, 3.87, 8.73], [0.31, 5.41, 2.27], [9.02, 1.26, 1.92], [6.0, 3.88, 6.53], [0.42, 2.2, 10.0], [7.48, 3.45, 10.2], [5.99, 0.24, 4.6], [2.05, 9.06, 10.02], [2.1, 2.17, 3.88], [1.71, 9.51, 4.94], [7.47, 9.38, 6.03], [1.48, 8.86, 2.47], [1.74, 1.43, 7.96], [5.61, 1.4, 10.04], [8.82, 7.76, 4.52], [0.23, 7.98, 8.62], [1.93, 7.51, 6.6], [0.95, 5.42, 8.48], [9.78, 8.31, 0.03], [5.56, 6.52, 6.69], [4.11, 3.9, 2.7], [4.99, 8.92, 5.74], [3.8, 4.68, 7.4], [0.36, 0.5, 3.4], [3.68, 7.02, 10.36], [10.31, 4.65, 4.72], [7.11, 2.33, 8.17], [6.18, 3.46, 4.02], [0.34, 4.5, 10.66], [1.78, 9.7, 7.56], [3.21, 2.28, 9.69], [7.77, 0.28, 9.66], [4.01, 8.21, 8.0], [2.29, 4.58, 1.28], [8.77, 0.24, 7.34], [2.64, 2.12, 1.46], [3.49, 0.51, 5.11], [8.71, 3.21, 3.56], [1.64, 5.18, 6.1], [2.62, 2.99, 6.06]], "P": [[6.76, 9.02, 3.97], [10.64, 2.46, 4.54], [7.77, 6.93, 10.38], [4.03, 3.56, 0.43], [2.49, 0.25, 2.97], [10.45, 9.19, 3.8], [4.85, 6.0, 8.73], [7.72, 7.27, 6.5], [10.05, 1.83, 8.08], [7.2, 1.69, 3.27], [2.21, 7.2, 8.75], [2.11, 3.57, 8.15], [9.13, 5.8, 3.28], [1.92, 0.5, 9.99], [5.68, 9.94, 10.11], [6.88, 0.87, 6.51], [3.09, 8.49, 1.08], [5.82, 5.36, 2.96], [3.77, 10.2, 6.92], [3.36, 7.67, 4.86], [9.26, 10.43, 0.42], [4.41, 2.53, 4.95], [9.32, 2.75, 0.28]], "Ta": [[4.64, 1.85, 7.4], [8.89, 5.11, 0.85], [1.05, 6.84, 0.36], [7.34, 7.26, 2.24], [8.39, 8.57, 8.48], [10.31, 8.93, 6.37], [6.15, 2.77, 1.3], [5.7, 5.57, 0.43], [0.92, 6.88, 4.34], [9.92, 6.02, 6.83], [8.75, 0.31, 4.6], [8.53, 3.11, 6.24], [7.35, 5.26, 8.29], [4.08, 5.1, 5.01], [3.32, 6.54, 2.52], [6.39, 10.59, 1.84], [0.34, 2.95, 2.07]], "W": [[10.52, 10.4, 9.13], [7.52, 5.36, 5.05], [0.33, 0.69, 6.07], [3.85, 10.76, 0.83], [4.24, 9.38, 3.2]]}}, "density": {"method": "The volume that VASP's r²SCAN gave after the learned potential's quench.", "known_error": "Against 31 measured amorphous metals it was 3% high on average, and its root-mean-square error in a change was 9%.", "g_per_cm3": 10.6}, "resistivity": {"method": "Calculated by the Kubo–Greenwood formula, in r²SCAN without spin, by our plane-wave PAW DFT code, at 500 eV on a shifted 3×3×3 mesh. The formula's delta function is broadened to a half-width of 0.1 eV at 1/e of its height. The conductivity is averaged over the axes. The structure is VASP's relaxed one, with no thermal motion, so the temperature enters only by the Fermi function. Spin–orbit coupling, localisation beyond the cell, and a real sample's impurities, voids and surfaces are left out.", "known_error": "It narrowly missed our bar on 93 measured amorphous metals with under 40% of Mn, Fe and Co. It was about 10% low on average, and the root-mean-square error of the logarithm was 26% (32% among films), against 53% for one constant. By a split made afterwards, the 71 that are based on transition metals give 21% against 28%, with 83% of clearly different pairs in the right order, where our bar is 85%. All ten that measure over 300 µΩ cm came out at 0.4 to 0.7 of that. Only one of the 93 held nitrogen, and none was a boride or phosphide of an early transition metal.", "at_300_k_microohm_cm": 194.0, "at_other_broadenings_microohm_cm": {"0.05 eV": 206.0, "0.2 eV": 181.0, "0.4 eV": 176.0}, "notes_on_the_results": {"cautions": ["Among the checked alloys that were calculated at 100 to 200 µΩ cm, one constant did as well as this method (22%), so a small difference from another such alloy may not be real."]}}, "density_of_states": {"method": "Our sums over the same levels, in r²SCAN without spin, by our plane-wave PAW DFT code, each broadened by exp(−x²/s²) with s = 0.15 eV, and counting both spins.", "known_error": "It wasn't checked against measurements. A measured Sommerfeld coefficient is larger than the bare one, by the electrons' coupling to vibrations and spins.", "at_the_fermi_level_per_ev_and_atom": 0.57}, "run_times": ["r²SCAN ground state and Kubo–Greenwood sums in our DFT code (100 atoms): 216 s on 16 vCPUs (AMD EPYC)."]}